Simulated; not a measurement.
{"formula": "HfCu", "space_group": "P4mm", "property": "altermagnetism and spin splitting", "method": {"name": "r²SCAN", "program": "dft", "known_error": "Its classing of a given order agreed with a second analysis for all 137 antiferromagnets in our tests, so it is as sure as the calculated order and structure."}, "notes": ["The values leave out spin–orbit coupling."], "caution": "The crystal's structure or ground state is in some doubt; see the notes after the results.", "values": {"is_altermagnet": false, "largest_spin_moment_within_a_sphere_μB": 0.16}, "structure": {"cell": {"a": 3.224, "c": 9.661}, "sites": [["Hf", "1a", 0, 0, 0], ["Hf", "1a", 0, 0, 0.3422], ["Hf", "1b", 0.5, 0.5, 0.5536], ["Cu", "1a", 0, 0, 0.7169], ["Cu", "1b", 0.5, 0.5, 0.1623], ["Cu", "1b", 0.5, 0.5, 0.8423]], "relaxed_in": "r²SCAN", "starting_structure": "a calculated one from the Alexandria database"}, "ground_state": {"method": "r²SCAN", "program": "dft", "energy_above_hull_meV_per_atom": 44, "magnetic_order": "antiferromagnetic", "kind_of_order_is_decided_in_this_method": false}, "notes_on_the_results": {"notes": ["In the calculated order, spins are parallel out to 9.12 Å, and opposed in 1/3 of the Hf1–Hf1 pairs at 9.67 Å and in half at 10.19 Å. An element's sites are numbered as they come in the structure. The real crystal's pattern can be another.", "It isn't an altermagnet, since a translation takes one spin's atoms to the other's, which makes the two spins' bands the same at every k-point. None of the orders that were searched is one.", "The remaining notes are on the crystal's structure and ground state.", "Another structure of this formula, one built by analogy with a form of HfAu, in space group P4/nmm, lies 20 meV per atom below the crystal.", "The magnetic order is undecided, since the lowest states are too close to rank with confidence. DFT often gives a metal weak moments that the real one lacks, so this one's may not be real."]}}